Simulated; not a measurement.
{"formula": "Sr2IO6", "space_group": "P4/mnc", "property": "relaxed structure and formation energy", "method": {"name": "r²SCAN", "program": "dft", "known_error": "On oxides and halides in our tests, it missed measured formation enthalpies by 0.07 eV per atom and volumes by 1% on average. Its competing phases and elements may have used any of our builds. Put on one zero, their energies agreed within 0.13 meV per atom in nine of ten, but about one magnetic run in fifty ended in another state."}, "notes": ["The values with spin–orbit coupling rest on a further run, with no atom moved and the spins started along c. All the others leave it out.", "The hull is built from a list of measured and predicted phases of these elements, in the same method. Most of those were relaxed by a learned potential and then loosely by DFT, which in a few left the potential's cell as it was.", "A label such as O1 counts that element's sites, in the structure's order.", "The formation energy is relative to fcc Sr (ferromagnetic in r²SCAN, unlike the real metal; the moments lower that metal by about 8 meV per Sr atom), solid I₂ and O₂ molecules.", "Our list of phases has no other structure of this formula, so none was compared.", "Without a U, r²SCAN can turn an insulating oxide or halide with moments into a metal.", "r²SCAN can give a metal moments that are too large, or that the real one lacks, and can choose the wrong order."], "caution": "Some of these results are doubtful; see the notes after them.", "structure": {"cell": {"a": 5.574, "c": 8.597}, "sites": [["Sr", "4d", 0, 0.5, 0.25], ["I", "2a", 0, 0, 0], ["O", "4e", 0, 0, 0.2184], ["O", "8h", 0.1637, 0.2918, 0]], "relaxed_in": "r²SCAN", "before_relaxation": {"source": "a calculated one from the Alexandria database", "space_group": "P4/mnc", "cell": {"a": 5.716, "c": 8.602}, "sites": [["Sr", "4d", 0, 0.5, 0.25], ["I", "2a", 0, 0, 0], ["O", "4e", 0, 0, 0.221], ["O", "8h", 0.1541, 0.2925, 0]]}}, "values": {"formation_energy_eV_per_atom": -1.651, "energy_above_hull_meV_per_atom": 139, "cohesive_energy_eV_per_atom": 4.08, "band_gap_eV": 0.0, "states_at_fermi_level_per_eV_per_atom": 0.12, "unenhanced_sommerfeld_coefficient_mJ_per_K2_per_mol_of_atoms": 0.27, "density_g_per_cm3": 4.95, "volume_Å3_per_atom": 14.84, "magnetic_order": "ferromagnetic", "kind_of_order_is_decided_in_this_method": false, "net_moment_μB_per_formula_unit": 1.0, "formation_energy_with_spin_orbit_eV_per_atom": -1.641, "band_gap_with_spin_orbit_eV": 0.0, "states_at_fermi_level_with_spin_orbit_per_eV_per_atom": 0.12, "dimensions_of_bonding": 3, "is_polar": false, "nearest_neighbours_Å": {"I–O": 1.86, "Sr–O": 2.61}, "neighbours": {"Sr": "12 O (4 at 2.61, 4 at 2.80 and 4 at 3.28 Å)", "I": "6 O (4 at 1.86 and 2 at 1.88 Å) [IO₆ octahedron]", "O1": "1 I at 1.88 Å and 4 Sr at 2.80 Å", "O2": "1 I at 1.86 Å and 4 Sr (2 at 2.61 and 2 at 3.28 Å)"}, "shortest_distances_of_other_pairs_Å": {"Sr–I": 3.52, "Sr–Sr": 3.94}, "lowest_mixture_of_other_formulas": [{"formula": "Sr5I2O12", "space_group": "Pnma", "share_of_atoms": 0.792, "formation_energy_eV_per_atom": -2.079, "structure_is_by_analogy": true}, {"formula": "Sr(IO3)2", "space_group": "P-1", "share_of_atoms": 0.125, "formation_energy_eV_per_atom": -1.135}, {"formula": "O2", "space_group": "C2/m", "share_of_atoms": 0.083, "formation_energy_eV_per_atom": -0.028, "structure_is_from": "the Materials Project"}], "energy_above_that_mixture_meV_per_atom": 139}, "notes_on_the_results": {"notes": ["DFT reaches this structure both by itself and after a learned potential has taken the relaxation's first steps. No distortion of lower symmetry was looked for, except any that an order of spins or orbitals brings, so the crystal may be unstable against one.", "The states at the Fermi level are averaged over about 0.1 eV. Its bands overlap so little that this average may be what gives it most of them, so they and the Sommerfeld coefficient are only rough.", "Through its 12 O, Sr shares faces with 6 Sr and 4 I, and corners with 12 Sr. Through its 6 O, I shares faces with 8 Sr.", "The magnetic order is undecided, since the lowest states are too close to rank with confidence.", "It has no gap, as the valence and conduction bands overlap, by at least 0.11 eV.", "With spin–orbit coupling it has no gap, as the valence and conduction bands, of both spins together, overlap by at least 0.10 eV. Without it there is none, as they overlap by at least 0.11 eV. The two overlaps come from different k-points, so a change in them needn't all be the coupling's."]}, "run_times": {"relaxation_and_ground_state": ["The learned potential PET-MAD, first guess at the structure, which DFT may not use (18 atoms): 28 s on 4 vCPUs (Intel Xeon).", "r²SCAN single point, 15 runs (18 atoms): from 6 s (64 k-points, light settings) to 32 s (64 k-points, spin-polarised, light settings) on 4 vCPUs (AMD EPYC), summing to 4.4 min.", "r²SCAN single point, 26 runs (spin-polarised): from 8 s (18 atoms, 64 k-points, light settings) to 1.8 min (36 atoms, 196 k-points) on 16 vCPUs, summing to 7.5 min.", "r²SCAN relaxation, 2 runs (18 atoms, spin-polarised): 11 s (64 k-points, 5 steps) and 75 s (150 k-points, 11 steps) on 16 vCPUs.", "r²SCAN single point with band energies, 4 runs (18 atoms, 392 k-points, spin-polarised): from 11 s (bands at 6 k-points) to 40 s (bands at 108 k-points) on 16 vCPUs, summing to 1.8 min.", "r²SCAN single point with density of states (18 atoms, 64 k-points, 512-point k-mesh for the density of states, spin-polarised): 19 s on 16 vCPUs (AMD EPYC).", "r²SCAN+SOC single point with density of states (18 atoms, 64 k-points, 512-point k-mesh for the density of states): 35 s on 16 vCPUs (AMD EPYC).", "r²SCAN+SOC single point with band energies (18 atoms, 64 k-points, bands at 16 k-points): 23 s on 16 vCPUs (AMD EPYC).", "Together these used 3.5 vCPU-hours."]}}